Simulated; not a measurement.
{"formula": "Ag4CdSi2S7", "space_group": "Cc", "property": "self-trapping of a carrier as a small polaron", "of": {"carrier": "hole"}, "method": {"name": "r²SCAN supercell at one k-point, searched from several distortions in PBEsol, with the carrier's self-interaction avoided by taking its energy from an orbital of the distorted, neutral cell and its forces from a run with a twentieth of it", "program": "VASP 6.6.1, with our DFT code for the permittivities", "known_error": "In 34 cases in oxides and halides, of which only three were free holes, it agreed with measurement on whether a carrier traps itself."}, "notes": ["Only a few of the crystal's bonds and sites were distorted, so a trap elsewhere isn't ruled out.", "The remaining notes are on the crystal's structure and ground state.", "r²SCAN puts Cu's and Ag's filled d levels too high, so such a compound's gap is typically 0.6 to 1.1 eV too narrow, and can close."], "structure": {"cell": {"a": 17.219, "b": 6.712, "c": 10.566, "beta": 93.35}, "sites": [["Ag", "4a", 0, 0.1034, 0], ["Ag", "4a", 0.0675, 0.2875, 0.3618], ["Ag", "4a", 0.219, 0.3033, 0.077], ["Ag", "4a", 0.2705, 0.1688, 0.46], ["Cd", "4a", 0.426, 0.1659, 0.1719], ["Si", "4a", 0.1362, 0.1856, 0.7157], ["Si", "4a", 0.3457, 0.3276, 0.7883], ["S", "4a", 0.0475, 0.3237, 0.8185], ["S", "4a", 0.1088, 0.1121, 0.1717], ["S", "4a", 0.1591, 0.3472, 0.5535], ["S", "4a", 0.2416, 0.1769, 0.8528], ["S", "4a", 0.3173, 0.3661, 0.2633], ["S", "4a", 0.3861, 0.1952, 0.6218], ["S", "4a", 0.4312, 0.2795, 0.9381]], "relaxed_in": "r²SCAN", "starting_structure": "a guess, made by putting other elements into another crystal's structure, and relaxing or resizing it with learned potentials"}, "values": {"trapping_energy_eV": 0.0}, "ground_state": {"method": "r²SCAN", "program": "our DFT code", "energy_above_hull_meV_per_atom": 5, "magnetic_order": "none"}, "notes_on_the_results": {"notes": ["The supercell has 84 atoms, and its images lie 10.6 Å apart. In that cell, at one mean-value k-point, away from Γ, VASP relaxed seven starting distortions with PBEsol, in which none bound the hole, and then the likeliest of them with r²SCAN. In r²SCAN, at that k-point, the undistorted cell's highest filled orbital is 51% on Ag and 49% on S, counting only what lies within spheres about the atoms.", "No self-trapped hole was found. From the likeliest starting structure it spread too far to count as localised in both functionals, even when the forces that it exerts on the atoms were artificially increased. So the trapping energy is given as 0. A large polaron, wider than the cell, isn't ruled out.", "A starting distortion around a single atom was calculated for Ag and S, and for no other element. A lower state may have been missed, since the starting structures covered two of the four sites of Ag and two of the seven sites of S."]}, "run_times": {"this_property": ["Our DFT code, r²SCAN single point (28 atoms, 24 k-points): 44 s on 4 vCPUs (AMD EPYC).", "Our DFT code, r²SCAN DFPT Γ-point phonons, permittivity and Born charges with their ground state (28 atoms, 24 k-points, further k-points of its own for the field's response): 5.5 min on 16 vCPUs (AMD EPYC).", "pydefect, finite-size charge corrections, 2 runs: 2 to 4 s each on 4 vCPUs."]}}